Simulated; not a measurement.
{"formula": "HfPt2Ag", "space_group": "P4/mmm", "property": "orbital make-up of the electronic states", "method": {"name": "r²SCAN, with Löwdin's projections of the states", "program": "our DFT code", "known_error": "In our tests on 61 crystals, our DFT code and VASP agreed within 0.05 eV on a centre and 1 point on a share nine times in ten, but another choice of orbitals often changes a share by 10 to 60% of itself, and typically moves a centre by 0.1 eV, or by 0.3 for an early metal's d and 0.7 for a metal's p."}, "notes": ["Our DFT code projects the states on free atoms' orbitals, made orthogonal by Löwdin's method, and our own script averages over energy, so counts and shares are approximate.", "A shell's centre is the mean energy of the middle 80% of its filled states, over all its element's atoms, and its marks are the means around their 10% and 90% points. Its count includes its share of the bonds, so a formally empty shell has one too.", "Energies are from the Fermi level, and states are counted down to −12 eV, or −17 for Hf 5d. A shell may have gaps between its marks, so its centre is a mean and needn't be a level. Weight in a distant band can pull a mark far out, and the centre too.", "Densities of states are of both spins, and are converged to about 5%, except beside narrow peaks and in dips. Those at the Fermi level are averaged over about 0.1 eV, so beside a steep edge they take in its tail.", "These states are calculated without spin–orbit coupling, which would split Hf 5d and Pt 5d."], "caution": "Some of these results are doubtful; see the notes after them.", "values": {"filled_shells": {"Hf 5d": {"electrons_per_atom": 2.9, "centre_eV": -3.73, "lower_mark_eV": -6.3, "upper_mark_eV": -1.1}, "Pt 5d": {"electrons_per_atom": 9.0, "centre_eV": -3.65, "lower_mark_eV": -5.8, "upper_mark_eV": -2.0}, "Ag 4d": {"electrons_per_atom": 9.8, "centre_eV": -5.17, "lower_mark_eV": -6.4, "upper_mark_eV": -2.9}}, "states_at_the_fermi_level_per_eV_per_atom": 0.25, "mean_states_per_eV_per_atom_in_ranges_from_the_fermi_level": {"−1.5 to 0 eV": 0.29, "−0.3 to 0 eV": 0.26, "0 to 0.3 eV": 0.25, "0 to 1.5 eV": 0.49}, "shares_at_the_fermi_level_percent": {"Hf 5d": 32, "Pt 5d": 23, "Ag 4d": 2, "the rest": 43}, "states_at_the_fermi_level_per_eV_per_atom_of_its_element": {"Hf 5d": 0.33, "Pt 5d": 0.11, "Ag 4d": 0.021}}, "structure": {"cell": {"a": 3.437, "c": 5.744}, "sites": [["Hf", "1a", 0, 0, 0], ["Pt", "2h", 0.5, 0.5, 0.249], ["Ag", "1b", 0, 0, 0.5]], "relaxed_in": "r²SCAN", "starting_structure": "a calculated one from the Alexandria database"}, "ground_state": {"method": "r²SCAN", "program": "our DFT code", "energy_above_hull_meV_per_atom": 61, "magnetic_order": "none"}, "notes_on_the_results": {"notes": ["Within 1.5 eV of the Fermi level the density of states, per eV and atom and averaged over about 0.1 eV, is highest (0.79) at the upper end of that range. Within 1.5 eV of the Fermi level it is lowest (0.19) at −0.65 eV.", "The rest of the states lies in shells that aren't named, such as most elements' outer s, or in no orbital, as between the atoms. At the Fermi level it is so large that the named shells are a poor description. Most metals' empty p shells aren't projected on, so their neighbours' counts and shares take in part of that weight."]}, "run_times": {"this_property": ["Our DFT code, r²SCAN single point with density of states (4 atoms, 600 k-points, 4,332-point k-mesh for the density of states): 28 s on 4 vCPUs (AMD EPYC)."]}}